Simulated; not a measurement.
{"formula": "Cs3Yb(SO4)3", "space_group": "Cc", "property": "magnetic ground state among collinear orders", "method": {"name": "r²SCAN", "program": "dft", "known_error": "On compounds of Ce, Yb and the actinides in our tests, it told rightly whether a magnet has a net moment or is an antiferromagnet in 29 of 41, and gave moments to 30 of 43 that have no magnetic order. Its competing phases and elements may have used any of our builds. Put on one zero, their energies agreed within 0.13 meV per atom in nine of ten, but about one magnetic run in fifty ended in another state."}, "notes": ["The moments are spins alone, and a site's is that within a sphere whose radius is about 0.4 of its atom's shortest bond.", "The values with spin–orbit coupling rest on a further run, with no atom moved and the spins started along c. All the others leave it out.", "r²SCAN binds trivalent Yb too weakly, by about 0.6 eV for each Yb atom beyond its usual error, and divalent YbCl₂ by 0.4, in our tests against measurement. It also puts Yb's filled 4f levels too high, which narrows the gap of a compound of divalent Yb or closes it.", "Beside the open 4f shell of trivalent Ce, Eu or Yb, the gap in r²SCAN usually opens at the 4f levels, and was 4 to 8 times too narrow in our tests on five oxides.", "With spin–orbit coupling a gap in r²SCAN is usually too narrow, so it needn't be nearer the real one than the gap without."], "caution": "Some of these results are doubtful; see the notes after them.", "structure": {"cell": {"a": 11.281, "b": 16.191, "c": 9.538, "beta": 124.26}, "sites": [["Cs", "4a", 0, 0.0674, 0], ["Cs", "4a", 0.0869, 0.2364, 0.3932], ["Cs", "4a", 0.2842, 0.3047, 0.0227], ["Yb", "4a", 0.4546, 0.0006, 0.1895], ["S", "4a", 0.2173, 0.4416, 0.6044], ["S", "4a", 0.2396, 0.1023, 0.7931], ["S", "4a", 0.41, 0.1597, 0.4043], ["O", "4a", 0.083, 0.1088, 0.6927], ["O", "4a", 0.109, 0.4269, 0.4184], ["O", "4a", 0.1352, 0.4559, 0.6828], ["O", "4a", 0.2611, 0.1705, 0.2613], ["O", "4a", 0.2799, 0.0355, 0.718], ["O", "4a", 0.2921, 0.0756, 0.9696], ["O", "4a", 0.3037, 0.4857, 0.1285], ["O", "4a", 0.3049, 0.3672, 0.6784], ["O", "4a", 0.3076, 0.1801, 0.7985], ["O", "4a", 0.4143, 0.1133, 0.5432], ["O", "4a", 0.4844, 0.2386, 0.4705], ["O", "4a", 0.4895, 0.1089, 0.3509]], "relaxed_in": "r²SCAN", "starting_structure": "a calculated one from the Materials Project"}, "values": {"magnetic_order": "antiferromagnetic", "kind_of_order_is_decided_in_this_method": false, "net_moment_μB_per_formula_unit": 0.0, "site_moments_μB": {"Yb": [0.92, -0.92]}, "with_spin_orbit": {"sizes_of_spin_moments_μB": {"Yb": 0.85}}, "without_it_on_the_same_k_points": {"sizes_of_spin_moments_μB": {"Yb": 0.92}}, "list_of_orders_from_another_structure_or_filling": [{"order": "the ground state's order (spins opposed in all of the Yb–Yb pairs at 4.77 Å and all at 9.46 Å)", "energy_meV_per_magnetic_atom": -0.1}, {"order": "spins opposed in all of the Yb–Yb pairs at 4.77 Å and 1/4 at 9.46 Å", "energy_meV_per_magnetic_atom": -0.1}, {"order": "spins opposed in all of the Yb–Yb pairs at 4.77 Å and half at 9.46 Å", "energy_meV_per_magnetic_atom": -0.1}, {"order": "parallel spins", "energy_meV_per_magnetic_atom": 0}]}, "ground_state": {"method": "r²SCAN", "program": "dft", "energy_above_hull_meV_per_atom": 0}, "notes_on_the_results": {"notes": ["By their coarse meshes of k-points, the list's energies can be several meV off.", "The runs in the list of orders had another structure, spin state or filling of the orbitals than the ground state, so their energies don't measure the coupling of its spins.", "The lowest orders that were compared lie within 1 meV per magnetic atom of each other, so in this method the crystal would order only below about 10 K, if at all, unless other pairs of spins couple more strongly.", "The crystal's relaxation began in space group R3c with 38 atoms in the primitive cell, and didn't keep that symmetry.", "The magnetic order is undecided, since the lowest states are too close to rank with confidence. One of them has a net moment of 1.0 μB per formula unit, and the values are for another. Spins are opposed in all of the Yb–Yb pairs at 4.77 Å. The spins form alternating (001) layers, 3.9 Å apart.", "This is the lowest state found from 14 collinear starts. The list's distances and energies, per Yb, are from rougher runs with fewer k-points, on one structure close to the final one. With the two compared states relaxed and with the full k-points, this state lies 0.1 meV per Yb below parallel spins. The gap depends on the order: in r²SCAN and on the same k-points, another state, with a net moment of 1.0 μB per formula unit, has a gap that is 0.06 eV narrower. The list leaves out further states, from 0.0 up.", "The starting structure's symmetry leaves electrons in a partly filled degenerate level, so strains that split it were tried too, and led to this state.", "Parallel spins gain 264 meV per Yb on leaving the crystal's symmetry, under which the electrons share a degenerate level's orbitals equally. That comes from filling some of those orbitals rather than others, together with the distortion, and mostly from the filling if the atoms hardly move. The comparison of the orders allows for it.", "Spin–orbit coupling, which the search of orders leaves out, splits an f shell's levels by itself, so the real crystal may gain nothing by distorting.", "The ground state's band edges weren't searched for again with spin–orbit coupling, so its gap with that may be too wide."]}}